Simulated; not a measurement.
{"formula": "LiGaCr4O8", "space_group": "F-43m", "property": "refractive index and optical absorption", "method": {"name": "r²SCAN+U by independent particles, moved to HSE06's gap, without excitons, local fields, phonons or spin–orbit coupling", "program": "dft", "known_error": "We have no test on magnets, and in our tests on 54 other crystals with direct gaps over 1.2 eV, it missed the refractive index measured below the gap by 3% on average."}, "notes": ["In a magnet one shift for all transitions is crude, and those within an ion's own shell, which colour many such crystals, are missing. Its magnetic order, with its orbitals, has less symmetry than the given structure, and so adds to any difference between polarisations. Domains, or warmth, would average that part out.", "The onsets share the error of HSE06's gap. In our tests on 44 magnetic insulators of 3d metals, HSE06 missed the measured gap, mostly an edge of absorption, by 0.7 eV on average, and was usually too wide.", "The remaining notes are on the crystal's structure and ground state.", "In our tests on oxides, the gap in r²SCAN with a U missed measured ones by 0.5 eV on average, and was about as often too wide as too narrow.", "r²SCAN+U can choose the wrong magnetic order, or give one to a crystal that really has none."], "caution": "Some of these results are doubtful; see the notes after them.", "values": {"refractive_index_at_long_wavelengths": 2.04, "electronic_permittivity": 4.15, "refractive_index_at_589_nm": 2.08, "abbe_number": 33, "onset_of_direct_absorption_at_1_per_μm_eV": 4.74, "onset_above_band_gap_eV": 0.33, "onset_of_direct_absorption_at_10_per_μm_eV": 5.08, "direct_absorption_at_589_nm_per_μm": 0, "efficiency_of_an_ideal_solar_cell_0.5_μm_thick_by_direct_absorption_percent": 0.0}, "structure": {"cell": {"a": 8.258}, "sites": [["Li", "4a", 0, 0, 0], ["Ga", "4c", 0.25, 0.25, 0.25], ["Cr", "16e", 0.6281, 0.6281, 0.6281], ["O", "16e", 0.3811, 0.3811, 0.3811], ["O", "16e", 0.8636, 0.8636, 0.8636]], "relaxed_in": "r²SCAN+U (U = 1 eV on Cr)", "starting_structure": "a calculated one, made by putting other elements into a structure from the Materials Project or the Crystallography Open Database and relaxing it with the learned potential PET-OMat"}, "ground_state": {"method": "r²SCAN+U", "program": "dft", "energy_above_hull_meV_per_atom": 0, "magnetic_order": "antiferromagnetic"}, "notes_on_the_results": {"notes": ["Every transition is moved up by 1.47 eV, which makes the least direct gap 4.41 eV, as in HSE06. That is also its band gap.", "The transition across r²SCAN+U's least direct gap is forbidden or nearly so: its Kane energy 2|p|²/m is under 0.01 eV. The first transition at that point whose mean Kane energy is 1 eV or more lies 2.24 eV higher.", "Direct absorption that is under 1 per μm, but can still matter in a thick piece, begins at the least direct gap of 4.41 eV.", "Some polarisation reaches 1 per μm at 4.67 eV, and at 4.88 eV all of them do, a spread of 0.21 eV.", "Up to 11 eV, the mean ε₂, smoothed by 0.1 eV, has peaks of 2.4 at 5.9 eV and 6.6 at 8.7 eV.", "The order of its spins splits polarisations that the given structure makes alike, so the spread of the onsets is unsure, and the birefringence may owe something to that order.", "The remaining notes are on the crystal's structure and ground state.", "In its magnetic order, a distortion strains the crystal by up to 0.3% and shifts atoms by up to 0.02 Å, which is averaged out in the structure that is given."]}, "run_times": {"this_property": ["HSE06 single point (28 atoms, 32 k-points, spin-polarised): 62 s on 16 vCPUs (Intel Xeon).", "r²SCAN+U single point with independent-particle optics (28 atoms, 150 k-points, 75-point k-mesh for the optics, 229 bands, k·p interpolation between the k-points, spin-polarised): 66 s on 16 vCPUs (AMD EPYC).", "r²SCAN+U single point with independent-particle optics (28 atoms, 150 k-points, 1 k-point for the optics, 80 empty bands, spin-polarised): 56 s on 16 vCPUs (AMD EPYC).", "Together these used 49 vCPU-minutes."]}}